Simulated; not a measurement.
{"formula": "Zr3Mn2In3", "space_group": "P-62m", "property": "Bader charges", "method": {"name": "r²SCAN, with Bader's analysis of the density", "program": "our DFT code", "known_error": "In our tests on over 100 crystals, our DFT code's and VASP's mean charges of an element differed by 0.01 e in the median, and by about 0.3 e at most, in perchlorates, where our DFT code's match a calculation with all the electrons."}, "notes": ["A Bader charge is not an oxidation state: in a salt it's usually smaller, and in an alloy it also counts how the atoms share the space.", "Our own script averages the atoms' charges, and gives any maximum of the density on a bond between two like atoms of a non-metal or metalloid to those atoms.", "Electrons between the atoms, as in an electride, count as an atom's unless the density has a maximum there.", "The remaining notes are on the crystal's structure and ground state.", "r²SCAN can give a metal moments that are too large, or that the real one lacks, and can choose the wrong order."], "values": {"mean_charges_e": {"Zr": 1.14, "Mn": -0.78, "In": -0.63}, "mean_basin_volumes_Å3": {"Zr": 16.7, "Mn": 18.7, "In": 25.1}}, "structure": {"cell": {"a": 7.404, "c": 3.429}, "sites": [["Zr", "3f", 0.417, 0, 0], ["Mn", "2d", "1/3", "2/3", 0.5], ["In", "3g", 0.7621, 0, 0.5]], "relaxed_in": "r²SCAN", "starting_structure": "a calculated one from the Alexandria database"}, "ground_state": {"method": "r²SCAN", "program": "our DFT code", "energy_above_hull_meV_per_atom": 48, "magnetic_order": "ferromagnetic"}, "run_times": {"this_property": ["Our DFT code, r²SCAN single point with Bader charges (8 atoms, 686 k-points, spin-polarised): 50 s on 4 vCPUs (AMD EPYC)."]}}